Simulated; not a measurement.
{"formula": "Ti3RhSi3", "space_group": "Cmcm", "property": "orbital make-up of the electronic states", "method": {"name": "r²SCAN, with Löwdin's projections of the states", "program": "our DFT code", "known_error": "In our tests on 61 crystals, our DFT code and VASP agreed within 0.05 eV on a centre and 1 point on a share nine times in ten, but another choice of orbitals often changes a share by 10 to 60% of itself, and typically moves a centre by 0.1 eV, or by 0.3 for an early metal's d and 0.7 for a metal's p."}, "notes": ["Our DFT code projects the states on free atoms' orbitals, made orthogonal by Löwdin's method, and our own script averages over energy, so counts and shares are approximate.", "A shell's centre is the mean energy of the middle 80% of its filled states, over all its element's atoms, and its marks are the means around their 10% and 90% points. Its count includes its share of the bonds, so a formally empty shell has one too.", "Energies are from the Fermi level, and states are counted down to −12 eV, or −17 for Ti 3d and Si 3p. A shell may have gaps between its marks, so its centre is a mean and needn't be a level. Weight in a distant band can pull a mark far out, and the centre too.", "Densities of states are of both spins, and are converged to about 5%, except beside narrow peaks and in dips. Those at the Fermi level are averaged over about 0.1 eV, so beside a steep edge they take in its tail.", "The rest of the states lies in shells that aren't named, such as most elements' outer s, or in no orbital, as between the atoms. Most metals' empty p shells aren't projected on, so their neighbours' counts and shares take in part of that weight."], "structure": {"cell": {"a": 3.674, "b": 9.287, "c": 12.094}, "sites": [["Ti", "4c", 0, 0.0153, 0.25], ["Ti", "8f", 0, 0.2933, 0.1015], ["Rh", "4a", 0, 0, 0], ["Si", "4c", 0, 0.7413, 0.25], ["Si", "8f", 0, 0.4154, 0.5994]], "relaxed_in": "r²SCAN", "starting_structure": "a calculated one from the Alexandria database"}, "values": {"filled_shells": {"Ti 3d": {"electrons_per_atom": 3.0, "centre_eV": -1.8, "lower_mark_eV": -5.2, "upper_mark_eV": -0.3}, "Rh 4d": {"electrons_per_atom": 8.4, "centre_eV": -3.5, "lower_mark_eV": -5.8, "upper_mark_eV": -1.3}, "Si 3p": {"electrons_per_atom": 3.0, "centre_eV": -3.93, "lower_mark_eV": -7.6, "upper_mark_eV": -1.4}}, "states_at_the_fermi_level_per_eV_per_atom": 0.45, "mean_states_per_eV_per_atom_in_ranges_from_the_fermi_level": {"−1.5 to 0 eV": 0.67, "−0.3 to 0 eV": 0.52, "0 to 0.3 eV": 0.61, "0 to 1.5 eV": 0.64}, "shares_at_the_fermi_level_percent": {"Ti 3d": 73, "Rh 4d": 14, "Si 3p": 8, "the rest": 6}, "states_at_the_fermi_level_per_eV_per_atom_of_its_element": {"Ti 3d": 0.77, "Rh 4d": 0.44, "Si 3p": 0.08}}, "ground_state": {"method": "r²SCAN", "program": "our DFT code", "energy_above_hull_meV_per_atom": 51, "magnetic_order": "none"}, "notes_on_the_results": {"notes": ["Within 1.5 eV of the Fermi level the density of states, per eV and atom and averaged over about 0.1 eV, is highest (1.17) at the upper end of that range. Within 1.5 eV of the Fermi level it is lowest (0.43) at −0.05 eV."]}, "run_times": {"this_property": ["Our DFT code, r²SCAN single point with density of states (14 atoms, 300 k-points, 2,166-point k-mesh for the density of states): 40 s on 16 vCPUs (AMD EPYC)."]}}